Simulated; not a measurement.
{"material": "amorphous Ta₂O₅ on GaN", "family": "amorphous insulators on GaN and silicon carbide", "design": {"channel": "GaN", "host": "Ta", "guest": null, "share": 0.2, "nitrogen": 0}, "what": "one periodic stack of amorphous Ta₂O₅ and GaN(0001), with two interfaces", "formula": "Ga120Ta30H18N120O84", "method": "Quenched from the melt with the learned potential PET-MAD, and partly relaxed in r²SCAN with the channel's inner planes held. The barriers use this stack's line-up, HSE06 edges for the channel, and dielectric-dependent PBE0 edges for the vibrating glass. The channel is two mirrored halves, whose backs are capped with hydrogen and face each other across a gap.", "check_against_measurements": {"summary": "Barriers for holes were compared with 18 photoemission values from three groups, mostly of simple oxides on GaN. A change of insulator within one group's values was 0.63 eV off, against 1.03 eV for predicting no change, but among the metal oxides alone it was hardly better than predicting no change. Barriers for electrons failed the same check (1.6 eV off, no better than no change), and oxynitrides, the interface's own dipole and the other properties are unchecked.", "properties": {"barrier for holes": {"bar": "missed, with an error in a change of 0.63 eV, where 0.5 was allowed and predicting no change gives 1.03", "least_change_taken_as_resolved": "0.65 eV"}}, "failed": {"barrier for electrons": "an error in a change of 1.63 eV, against a bar of 0.50 and 1.60 for predicting no change"}}, "caveats": ["The hybrid's gaps of these glasses can miss those of real films by about 2 eV either way. Silica's is 9.9 eV against a measured 8.9 (Afanas'ev and Stesmans, 2000), and MgO's barriers on GaN are 2.3 eV for holes and 0.1 for electrons, against a measured 1.2 and 2.8 (Supardan and colleagues, 2019)."], "caution": "Some of these results are doubtful; see the notes after them.", "against_photoemission": "In this design's mean, the insulator's conduction edge over the channel's valence edge is 0.82 eV above one group's measured value, and the barrier for holes is 0.46 eV above one group's measured value.", "quench_ps": 13.8, "barriers_ev": {"electrons": 1.354, "holes": 1.171}, "r2scan_gap_at_one_k_point_ev": 2.424, "largest_force_left_ev_angstrom": 0.111, "structure_from_learned_potential": {"lattice_angstrom": [[9.567, 5.524, 0.0], [-9.567, 5.524, 0.0], [0.0, 0.0, 47.022]], "sites_fractional": [["Ga", 0.9984, 0.5017, 0.5951], ["Ga", 0.1644, 0.8228, 0.5996], ["Ga", 0.005, 0.9927, 0.5982], ["Ga", 0.1636, 0.3243, 0.5975], ["Ga", 0.3295, 0.6587, 0.5967], ["Ga", 0.3359, 0.1629, 0.5953], ["Ga", 0.4951, 0.5007, 0.5963], ["Ga", 0.6755, 0.8318, 0.5934], ["Ga", 0.4994, 0.9938, 0.5961], ["Ga", 0.6694, 0.3304, 0.5969], ["Ga", 0.8265, 0.6567, 0.5951], ["Ga", 0.8335, 0.1624, 0.5964], ["N", 0.1685, 0.6653, 0.5823], ["N", 0.3311, 0.9914, 0.5835], ["N", 0.1679, 0.1612, 0.583], ["N", 0.3251, 0.4913, 0.5824], ["N", 0.5012, 0.8262, 0.5835], ["N", 0.5019, 0.3343, 0.5844], ["N", 0.6629, 0.6608, 0.5815], ["N", 0.8434, 0.0013, 0.5821], ["N", 0.6652, 0.1618, 0.583], ["N", 0.8307, 0.4948, 0.5813], ["N", 0.9981, 0.8228, 0.5838], ["N", 0.9993, 0.3321, 0.5845], ["Ga", 0.1673, 0.6676, 0.5414], ["Ga", 0.3324, 0.9978, 0.5418], ["Ga", 0.1663, 0.1659, 0.5417], ["Ga", 0.3318, 0.4988, 0.5414], ["Ga", 0.4996, 0.832, 0.5416], ["Ga", 0.5008, 0.334, 0.542], ["Ga", 0.6661, 0.6655, 0.5406], ["Ga", 0.8359, 0.0009, 0.5411], ["Ga", 0.6665, 0.1663, 0.5416], ["Ga", 0.833, 0.4995, 0.5407], ["Ga", 0.0004, 0.8322, 0.5421], ["Ga", 0.0004, 0.3333, 0.542], ["N", 0.0, 0.5, 0.5278], ["N", 0.1667, 0.8333, 0.5278], ["N", 0.0, 0.0, 0.5278], ["N", 0.1667, 0.3333, 0.5278], ["N", 0.3333, 0.6667, 0.5278], ["N", 0.3333, 0.1667, 0.5278], ["N", 0.5, 0.5, 0.5278], ["N", 0.6667, 0.8333, 0.5278], ["N", 0.5, 0.0, 0.5278], ["N", 0.6667, 0.3333, 0.5278], ["N", 0.8333, 0.6667, 0.5278], ["N", 0.8333, 0.1667, 0.5278], ["Ga", 0.0, 0.5, 0.4862], ["Ga", 0.1667, 0.8333, 0.4862], ["Ga", 0.0, 0.0, 0.4862], ["Ga", 0.1667, 0.3333, 0.4862], ["Ga", 0.3333, 0.6667, 0.4862], ["Ga", 0.3333, 0.1667, 0.4862], ["Ga", 0.5, 0.5, 0.4862], ["Ga", 0.6667, 0.8333, 0.4862], ["Ga", 0.5, 0.0, 0.4862], ["Ga", 0.6667, 0.3333, 0.4862], ["Ga", 0.8333, 0.6667, 0.4862], ["Ga", 0.8333, 0.1667, 0.4862], ["N", 0.1667, 0.6667, 0.4726], ["N", 0.3333, 1.0, 0.4726], ["N", 0.1667, 0.1667, 0.4726], ["N", 0.3333, 0.5, 0.4726], ["N", 0.5, 0.8333, 0.4726], ["N", 0.5, 0.3333, 0.4726], ["N", 0.6667, 0.6667, 0.4726], ["N", 0.8333, 1.0, 0.4726], ["N", 0.6667, 0.1667, 0.4726], ["N", 0.8333, 0.5, 0.4726], ["N", 0.0, 0.8333, 0.4726], ["N", 1.0, 0.3333, 0.4726], ["Ga", 0.1667, 0.6667, 0.431], ["Ga", 0.3333, 1.0, 0.431], ["Ga", 0.1667, 0.1667, 0.431], ["Ga", 0.3333, 0.5, 0.431], ["Ga", 0.5, 0.8333, 0.431], ["Ga", 0.5, 0.3333, 0.431], ["Ga", 0.6667, 0.6667, 0.431], ["Ga", 0.8333, 1.0, 0.431], ["Ga", 0.6667, 0.1667, 0.431], ["Ga", 0.8333, 0.5, 0.431], ["Ga", 0.0, 0.8333, 0.431], ["Ga", 1.0, 0.3333, 0.431], ["N", 0.0, 0.5, 0.4174], ["N", 0.1667, 0.8333, 0.4174], ["N", 0.0, 0.0, 0.4174], ["N", 0.1667, 0.3333, 0.4174], ["N", 0.3333, 0.6667, 0.4174], ["N", 0.3333, 0.1667, 0.4174], ["N", 0.5, 0.5, 0.4174], ["N", 0.6667, 0.8333, 0.4174], ["N", 0.5, 0.0, 0.4174], ["N", 0.6667, 0.3333, 0.4174], ["N", 0.8333, 0.6667, 0.4174], ["N", 0.8333, 0.1667, 0.4174], ["Ga", 0.0, 0.5, 0.3758], ["Ga", 0.1667, 0.8333, 0.3758], ["Ga", 0.0, 0.0, 0.3758], ["Ga", 0.1667, 0.3333, 0.3758], ["Ga", 0.3333, 0.6667, 0.3758], ["Ga", 0.3333, 0.1667, 0.3758], ["Ga", 0.5, 0.5, 0.3758], ["Ga", 0.6667, 0.8333, 0.3758], ["Ga", 0.5, 0.0, 0.3758], ["Ga", 0.6667, 0.3333, 0.3758], ["Ga", 0.8333, 0.6667, 0.3758], ["Ga", 0.8333, 0.1667, 0.3758], ["N", 0.1667, 0.6667, 0.3621], ["N", 0.3333, 1.0, 0.3621], ["N", 0.1667, 0.1667, 0.3621], ["N", 0.3333, 0.5, 0.3621], ["N", 0.5, 0.8333, 0.3621], ["N", 0.5, 0.3333, 0.3621], ["N", 0.6667, 0.6667, 0.3621], ["N", 0.8333, 1.0, 0.3621], ["N", 0.6667, 0.1667, 0.3621], ["N", 0.8333, 0.5, 0.3621], ["N", 0.0, 0.8333, 0.3621], ["N", 1.0, 0.3333, 0.3621], ["H", 0.3333, 1.0, 0.3405], ["H", 0.1667, 0.1667, 0.3405], ["H", 0.3333, 0.5, 0.3405], ["H", 0.5, 0.8333, 0.3405], ["H", 0.6667, 0.6667, 0.3405], ["H", 0.6667, 0.1667, 0.3405], ["H", 0.8333, 0.5, 0.3405], ["H", 0.0, 0.8333, 0.3405], ["H", 1.0, 0.3333, 0.3405], ["Ga", 0.9953, 0.5018, 0.0018], ["Ga", 0.1649, 0.8358, 0.9991], ["Ga", 0.998, 0.0025, 0.9988], ["Ga", 0.1616, 0.3334, 0.0002], ["Ga", 0.3285, 0.6659, 0.0026], ["Ga", 0.3284, 0.166, 0.9991], ["Ga", 0.4939, 0.5014, 0.0011], ["Ga", 0.6619, 0.8413, 0.0005], ["Ga", 0.496, 0.0029, 0.0001], ["Ga", 0.6611, 0.3357, 0.0027], ["Ga", 0.8312, 0.671, 0.0004], ["Ga", 0.8274, 0.1705, 0.9987], ["N", 0.1611, 0.6693, 0.0142], ["N", 0.3308, 0.0012, 0.0137], ["N", 0.1626, 0.1677, 0.0135], ["N", 0.3285, 0.4985, 0.0149], ["N", 0.4956, 0.8356, 0.014], ["N", 0.4929, 0.334, 0.0136], ["N", 0.6631, 0.6726, 0.0134], ["N", 0.8316, 0.0049, 0.0121], ["N", 0.6623, 0.168, 0.0144], ["N", 0.8301, 0.505, 0.0144], ["N", 0.9977, 0.8364, 0.0134], ["N", 0.9933, 0.333, 0.014], ["Ga", 0.1656, 0.6675, 0.0555], ["Ga", 0.3331, 0.0001, 0.0549], ["Ga", 0.1663, 0.1668, 0.0548], ["Ga", 0.3325, 0.4992, 0.0557], ["Ga", 0.4999, 0.834, 0.0555], ["Ga", 0.4982, 0.3329, 0.0553], ["Ga", 0.6665, 0.6676, 0.055], ["Ga", 0.834, 0.0012, 0.0546], ["Ga", 0.6665, 0.1663, 0.0554], ["Ga", 0.8334, 0.5012, 0.0556], ["Ga", 0.0002, 0.834, 0.0548], ["Ga", 0.999, 0.3327, 0.0551], ["N", 0.0, 0.5, 0.0688], ["N", 0.1667, 0.8333, 0.0688], ["N", 0.0, 0.0, 0.0688], ["N", 0.1667, 0.3333, 0.0688], ["N", 0.3333, 0.6667, 0.0688], ["N", 0.3333, 0.1667, 0.0688], ["N", 0.5, 0.5, 0.0688], ["N", 0.6667, 0.8333, 0.0688], ["N", 0.5, 0.0, 0.0688], ["N", 0.6667, 0.3333, 0.0688], ["N", 0.8333, 0.6667, 0.0688], ["N", 0.8333, 0.1667, 0.0688], ["Ga", 0.0, 0.5, 0.1105], ["Ga", 0.1667, 0.8333, 0.1105], ["Ga", 0.0, 0.0, 0.1105], ["Ga", 0.1667, 0.3333, 0.1105], ["Ga", 0.3333, 0.6667, 0.1105], ["Ga", 0.3333, 0.1667, 0.1105], ["Ga", 0.5, 0.5, 0.1105], ["Ga", 0.6667, 0.8333, 0.1105], ["Ga", 0.5, 0.0, 0.1105], ["Ga", 0.6667, 0.3333, 0.1105], ["Ga", 0.8333, 0.6667, 0.1105], ["Ga", 0.8333, 0.1667, 0.1105], ["N", 0.1667, 0.6667, 0.1241], ["N", 0.3333, 1.0, 0.1241], ["N", 0.1667, 0.1667, 0.1241], ["N", 0.3333, 0.5, 0.1241], ["N", 0.5, 0.8333, 0.1241], ["N", 0.5, 0.3333, 0.1241], ["N", 0.6667, 0.6667, 0.1241], ["N", 0.8333, 1.0, 0.1241], ["N", 0.6667, 0.1667, 0.1241], ["N", 0.8333, 0.5, 0.1241], ["N", 0.0, 0.8333, 0.1241], ["N", 1.0, 0.3333, 0.1241], ["Ga", 0.1667, 0.6667, 0.1657], ["Ga", 0.3333, 1.0, 0.1657], ["Ga", 0.1667, 0.1667, 0.1657], ["Ga", 0.3333, 0.5, 0.1657], ["Ga", 0.5, 0.8333, 0.1657], ["Ga", 0.5, 0.3333, 0.1657], ["Ga", 0.6667, 0.6667, 0.1657], ["Ga", 0.8333, 1.0, 0.1657], ["Ga", 0.6667, 0.1667, 0.1657], ["Ga", 0.8333, 0.5, 0.1657], ["Ga", 0.0, 0.8333, 0.1657], ["Ga", 1.0, 0.3333, 0.1657], ["N", 0.0, 0.5, 0.1793], ["N", 0.1667, 0.8333, 0.1793], ["N", 0.0, 0.0, 0.1793], ["N", 0.1667, 0.3333, 0.1793], ["N", 0.3333, 0.6667, 0.1793], ["N", 0.3333, 0.1667, 0.1793], ["N", 0.5, 0.5, 0.1793], ["N", 0.6667, 0.8333, 0.1793], ["N", 0.5, 0.0, 0.1793], ["N", 0.6667, 0.3333, 0.1793], ["N", 0.8333, 0.6667, 0.1793], ["N", 0.8333, 0.1667, 0.1793], ["Ga", 0.0, 0.5, 0.2209], ["Ga", 0.1667, 0.8333, 0.2209], ["Ga", 0.0, 0.0, 0.2209], ["Ga", 0.1667, 0.3333, 0.2209], ["Ga", 0.3333, 0.6667, 0.2209], ["Ga", 0.3333, 0.1667, 0.2209], ["Ga", 0.5, 0.5, 0.2209], ["Ga", 0.6667, 0.8333, 0.2209], ["Ga", 0.5, 0.0, 0.2209], ["Ga", 0.6667, 0.3333, 0.2209], ["Ga", 0.8333, 0.6667, 0.2209], ["Ga", 0.8333, 0.1667, 0.2209], ["N", 0.1667, 0.6667, 0.2345], ["N", 0.3333, 1.0, 0.2345], ["N", 0.1667, 0.1667, 0.2345], ["N", 0.3333, 0.5, 0.2345], ["N", 0.5, 0.8333, 0.2345], ["N", 0.5, 0.3333, 0.2345], ["N", 0.6667, 0.6667, 0.2345], ["N", 0.8333, 1.0, 0.2345], ["N", 0.6667, 0.1667, 0.2345], ["N", 0.8333, 0.5, 0.2345], ["N", 0.0, 0.8333, 0.2345], ["N", 1.0, 0.3333, 0.2345], ["H", 0.3333, 1.0, 0.2562], ["H", 0.1667, 0.1667, 0.2562], ["H", 0.3333, 0.5, 0.2562], ["H", 0.5, 0.8333, 0.2562], ["H", 0.6667, 0.6667, 0.2562], ["H", 0.6667, 0.1667, 0.2562], ["H", 0.8333, 0.5, 0.2562], ["H", 0.0, 0.8333, 0.2562], ["H", 1.0, 0.3333, 0.2562], ["O", 0.2392, 0.5121, 0.8207], ["Ta", 0.1944, 0.1322, 0.8673], ["O", 0.4817, 0.868, 0.9082], ["O", 0.4953, 0.0959, 0.7573], ["Ta", 0.6577, 0.6843, 0.9456], ["O", 0.0122, 0.0049, 0.9592], ["O", 0.9814, 0.4827, 0.9616], ["Ta", 0.9728, 0.1654, 0.7835], ["O", 0.1833, 0.1212, 0.6821], ["O", 0.8483, 0.2439, 0.8522], ["O", 0.8761, 0.2565, 0.7899], ["O", 0.5698, 0.7788, 0.669], ["Ta", 0.4298, 0.9973, 0.8443], ["O", 0.0697, 0.7301, 0.8465], ["O", 0.8717, 0.019, 0.8091], ["O", 0.6981, 0.0567, 0.6911], ["O", 0.4134, 0.3113, 0.789], ["Ta", 0.5348, 0.7214, 0.7577], ["O", 0.2902, 0.5181, 0.9125], ["O", 0.3354, 0.9839, 0.6873], ["O", 0.4484, 0.6414, 0.8726], ["O", 0.5136, 0.9998, 0.9613], ["Ta", 0.2913, 0.8322, 0.7103], ["Ta", 0.6495, 0.3382, 0.8833], ["O", 0.2745, 0.0193, 0.8573], ["O", 0.6692, 0.3116, 0.7967], ["O", 0.6901, 0.8873, 0.7352], ["Ta", 0.529, 0.2783, 0.7663], ["O", 0.3487, 0.4092, 0.689], ["O", 0.6513, 0.3921, 0.6888], ["O", 0.1805, 0.4726, 0.6734], ["Ta", 0.1688, 0.5081, 0.9415], ["O", 0.6737, 0.764, 0.786], ["O", 0.6469, 0.6761, 0.9075], ["O", 0.7998, 0.6732, 0.8675], ["O", 0.8412, 0.9086, 0.685], ["Ta", 0.1322, 0.6165, 0.6633], ["O", 0.3965, 0.0236, 0.8069], ["O", 0.7876, 0.4496, 0.9109], ["O", 0.9801, 0.5076, 0.8138], ["O", 0.9991, 0.5605, 0.6321], ["Ta", 0.1553, 0.9991, 0.94], ["O", 0.1482, 0.3528, 0.9622], ["O", 0.6786, 0.7955, 0.8453], ["O", 0.9733, 0.3516, 0.9147], ["O", 0.1832, 0.6706, 0.9182], ["O", 0.9865, 0.198, 0.6946], ["Ta", 0.9077, 0.2066, 0.8879], ["Ta", 0.3445, 0.4233, 0.8099], ["O", 0.1448, 0.2763, 0.636], ["Ta", 0.1545, 0.2751, 0.6752], ["O", 0.516, 0.5217, 0.8302], ["Ta", 0.8254, 0.0224, 0.7121], ["Ta", 0.3092, 0.6782, 0.891], ["O", 0.3049, 0.1409, 0.9609], ["O", 0.5423, 0.4213, 0.8823], ["O", 0.796, 0.1749, 0.9594], ["O", 0.6553, 0.4403, 0.7454], ["Ta", 0.4028, 0.59, 0.6659], ["O", 0.6814, 0.3553, 0.9642], ["Ta", 0.2184, 0.0064, 0.6564], ["Ta", 0.7401, 0.7305, 0.6633], ["O", 0.3524, 0.1414, 0.6342], ["Ta", 0.5395, 0.437, 0.7135], ["O", 0.2844, 0.283, 0.8426], ["Ta", 0.8175, 0.3431, 0.8206], ["Ta", 0.6764, 0.8936, 0.8148], ["O", 0.2377, 0.8789, 0.746], ["Ta", 0.6685, 0.9782, 0.6536], ["O", 0.7354, 0.8563, 0.6314], ["O", 0.4062, 0.5613, 0.7788], ["O", 0.2945, 0.6394, 0.6355], ["O", 0.6693, 0.1891, 0.9141], ["O", 0.5417, 0.5982, 0.7308], ["O", 0.0519, 0.8566, 0.9069], ["O", 0.1567, 0.2727, 0.7915], ["O", 0.6066, 0.0008, 0.8337], ["O", 0.1561, 0.5614, 0.8671], ["O", 0.1897, 0.8227, 0.6404], ["Ta", 0.3773, 0.9062, 0.7735], ["O", 0.4132, 0.2716, 0.7312], ["O", 0.5829, 0.5784, 0.6795], ["O", 0.339, 0.8039, 0.8541], ["O", 0.2469, 0.754, 0.7975], ["O", 0.3323, 0.7155, 0.686], ["O", 0.5078, 0.5325, 0.962], ["O", 0.6572, 0.8516, 0.9581], ["O", 0.7896, 0.0385, 0.9062], ["Ta", 0.9869, 0.8011, 0.8701], ["O", 0.059, 0.972, 0.6346], ["O", 0.7524, 0.4161, 0.8508], ["O", 0.7147, 0.3476, 0.6346], ["O", 0.9461, 0.1032, 0.7464], ["O", 0.8157, 0.1267, 0.6349], ["O", 0.1633, 0.8581, 0.9606], ["O", 0.5397, 0.1587, 0.8667], ["O", 0.8123, 0.6856, 0.9612], ["O", 0.2337, 0.1304, 0.9059], ["O", 0.4083, 0.7947, 0.7408], ["Ta", 0.8021, 0.4844, 0.6629], ["O", 0.7692, 0.6202, 0.6332], ["O", 0.1135, 0.7216, 0.6952], ["Ta", 0.5947, 0.6128, 0.8657], ["Ta", 0.811, 0.346, 0.9415], ["O", 0.4591, 0.5376, 0.633], ["O", 0.9479, 0.473, 0.68], ["O", 0.0179, 0.9715, 0.855], ["O", 0.5274, 0.8695, 0.7865], ["Ta", 0.1645, 0.6324, 0.8295], ["O", 0.5232, 0.9777, 0.6352], ["Ta", 0.6202, 0.0005, 0.931], ["O", 0.851, 0.6695, 0.6815], ["O", 0.063, 0.2032, 0.8785], ["O", 0.2998, 0.6435, 0.9649]]}, "structure_after_r2scan": {"lattice_angstrom": [[9.567, 5.524, 0.0], [-9.567, 5.524, 0.0], [0.0, 0.0, 47.022]], "sites_fractional": [["Ga", 0.0003, 0.5036, 0.5952], ["Ga", 0.1667, 0.8246, 0.5996], ["Ga", 0.0068, 0.9941, 0.5983], ["Ga", 0.1653, 0.3255, 0.5974], ["Ga", 0.3314, 0.6602, 0.5967], ["Ga", 0.3375, 0.164, 0.5954], ["Ga", 0.4969, 0.502, 0.5963], ["Ga", 0.677, 0.8333, 0.5935], ["Ga", 0.5015, 0.9951, 0.5964], ["Ga", 0.6712, 0.3317, 0.5969], ["Ga", 0.8285, 0.6583, 0.595], ["Ga", 0.8353, 0.1639, 0.5963], ["N", 0.1705, 0.6668, 0.5824], ["N", 0.3333, 0.9929, 0.5836], ["N", 0.1695, 0.1622, 0.583], ["N", 0.327, 0.4927, 0.5825], ["N", 0.503, 0.8275, 0.5835], ["N", 0.5035, 0.3355, 0.5843], ["N", 0.6647, 0.6624, 0.5815], ["N", 0.8449, 0.0024, 0.5821], ["N", 0.6668, 0.1629, 0.583], ["N", 0.8328, 0.4965, 0.5814], ["N", 0.0001, 0.8244, 0.5839], ["N", 0.0012, 0.3338, 0.5844], ["Ga", 0.1675, 0.6678, 0.5415], ["Ga", 0.3327, 0.998, 0.5419], ["Ga", 0.1665, 0.1659, 0.5417], ["Ga", 0.3319, 0.499, 0.5414], ["Ga", 0.4998, 0.8322, 0.5416], ["Ga", 0.5009, 0.3342, 0.542], ["Ga", 0.6663, 0.6658, 0.5406], ["Ga", 0.8361, 0.0011, 0.5411], ["Ga", 0.6666, 0.1663, 0.5416], ["Ga", 0.8332, 0.4997, 0.5408], ["Ga", 0.0006, 0.8324, 0.5422], ["Ga", 0.0005, 0.3337, 0.542], ["N", 0.0, 0.5, 0.5278], ["N", 0.1667, 0.8333, 0.5278], ["N", 0.0, 0.0, 0.5278], ["N", 0.1667, 0.3333, 0.5278], ["N", 0.3333, 0.6667, 0.5278], ["N", 0.3333, 0.1667, 0.5278], ["N", 0.5, 0.5, 0.5278], ["N", 0.6667, 0.8333, 0.5278], ["N", 0.5, 0.0, 0.5278], ["N", 0.6667, 0.3333, 0.5278], ["N", 0.8333, 0.6667, 0.5278], ["N", 0.8333, 0.1667, 0.5278], ["Ga", 0.0, 0.5, 0.4862], ["Ga", 0.1667, 0.8333, 0.4862], ["Ga", 0.0, 0.0, 0.4862], ["Ga", 0.1667, 0.3333, 0.4862], ["Ga", 0.3333, 0.6667, 0.4862], ["Ga", 0.3333, 0.1667, 0.4862], ["Ga", 0.5, 0.5, 0.4862], ["Ga", 0.6667, 0.8333, 0.4862], ["Ga", 0.5, 0.0, 0.4862], ["Ga", 0.6667, 0.3333, 0.4862], ["Ga", 0.8333, 0.6667, 0.4862], ["Ga", 0.8333, 0.1667, 0.4862], ["N", 0.1667, 0.6667, 0.4726], ["N", 0.3333, 1.0, 0.4726], ["N", 0.1667, 0.1667, 0.4726], ["N", 0.3333, 0.5, 0.4726], ["N", 0.5, 0.8333, 0.4726], ["N", 0.5, 0.3333, 0.4726], ["N", 0.6667, 0.6667, 0.4726], ["N", 0.8333, 1.0, 0.4726], ["N", 0.6667, 0.1667, 0.4726], ["N", 0.8333, 0.5, 0.4726], ["N", 0.0, 0.8333, 0.4726], ["N", 1.0, 0.3333, 0.4726], ["Ga", 0.1667, 0.6667, 0.431], ["Ga", 0.3333, 1.0, 0.431], ["Ga", 0.1667, 0.1667, 0.431], ["Ga", 0.3333, 0.5, 0.431], ["Ga", 0.5, 0.8333, 0.431], ["Ga", 0.5, 0.3333, 0.431], ["Ga", 0.6667, 0.6667, 0.431], ["Ga", 0.8333, 1.0, 0.431], ["Ga", 0.6667, 0.1667, 0.431], ["Ga", 0.8333, 0.5, 0.431], ["Ga", 0.0, 0.8333, 0.431], ["Ga", 1.0, 0.3333, 0.431], ["N", 0.0, 0.5, 0.4174], ["N", 0.1667, 0.8333, 0.4174], ["N", 0.0, 0.0, 0.4174], ["N", 0.1667, 0.3333, 0.4174], ["N", 0.3333, 0.6667, 0.4174], ["N", 0.3333, 0.1667, 0.4174], ["N", 0.5, 0.5, 0.4174], ["N", 0.6667, 0.8333, 0.4174], ["N", 0.5, 0.0, 0.4174], ["N", 0.6667, 0.3333, 0.4174], ["N", 0.8333, 0.6667, 0.4174], ["N", 0.8333, 0.1667, 0.4174], ["Ga", 0.0, 0.5, 0.3758], ["Ga", 0.1667, 0.8333, 0.3758], ["Ga", 0.0, 0.0, 0.3758], ["Ga", 0.1667, 0.3333, 0.3758], ["Ga", 0.3333, 0.6667, 0.3758], ["Ga", 0.3333, 0.1667, 0.3758], ["Ga", 0.5, 0.5, 0.3758], ["Ga", 0.6667, 0.8333, 0.3758], ["Ga", 0.5, 0.0, 0.3758], ["Ga", 0.6667, 0.3333, 0.3758], ["Ga", 0.8333, 0.6667, 0.3758], ["Ga", 0.8333, 0.1667, 0.3758], ["N", 0.1667, 0.6667, 0.3621], ["N", 0.3333, 1.0, 0.3621], ["N", 0.1667, 0.1667, 0.3621], ["N", 0.3333, 0.5, 0.3621], ["N", 0.5, 0.8333, 0.3621], ["N", 0.5, 0.3333, 0.3621], ["N", 0.6667, 0.6667, 0.3621], ["N", 0.8333, 1.0, 0.3621], ["N", 0.6667, 0.1667, 0.3621], ["N", 0.8333, 0.5, 0.3621], ["N", 0.0, 0.8333, 0.3621], ["N", 1.0, 0.3333, 0.3621], ["H", 0.3333, 1.0, 0.3405], ["H", 0.1667, 0.1667, 0.3405], ["H", 0.3333, 0.5, 0.3405], ["H", 0.5, 0.8333, 0.3405], ["H", 0.6667, 0.6667, 0.3405], ["H", 0.6667, 0.1667, 0.3405], ["H", 0.8333, 0.5, 0.3405], ["H", 0.0, 0.8333, 0.3405], ["H", 1.0, 0.3333, 0.3405], ["Ga", 0.9979, 0.5028, 0.0017], ["Ga", 0.1671, 0.8377, 0.9991], ["Ga", 0.0008, 0.0036, 0.9987], ["Ga", 0.164, 0.3346, 0.0005], ["Ga", 0.3304, 0.6667, 0.0026], ["Ga", 0.3307, 0.1671, 0.9991], ["Ga", 0.4961, 0.5024, 0.0009], ["Ga", 0.6642, 0.8421, 0.0005], ["Ga", 0.4985, 0.004, 0.9998], ["Ga", 0.664, 0.3365, 0.0024], ["Ga", 0.8338, 0.672, 0.0005], ["Ga", 0.83, 0.1715, 0.9988], ["N", 0.1632, 0.6705, 0.0141], ["N", 0.3337, 0.0025, 0.0136], ["N", 0.165, 0.1686, 0.0135], ["N", 0.3311, 0.4996, 0.015], ["N", 0.4979, 0.8367, 0.0138], ["N", 0.496, 0.3354, 0.0134], ["N", 0.6654, 0.6737, 0.0135], ["N", 0.8339, 0.0057, 0.0121], ["N", 0.6645, 0.169, 0.0143], ["N", 0.8325, 0.5058, 0.0143], ["N", 0.9999, 0.8376, 0.0134], ["N", 0.9957, 0.3342, 0.014], ["Ga", 0.1658, 0.6677, 0.0554], ["Ga", 0.3335, 0.0003, 0.0549], ["Ga", 0.1666, 0.1668, 0.0548], ["Ga", 0.3328, 0.4992, 0.0557], ["Ga", 0.5001, 0.8342, 0.0554], ["Ga", 0.4986, 0.333, 0.0551], ["Ga", 0.6666, 0.6678, 0.0551], ["Ga", 0.8343, 0.0013, 0.0546], ["Ga", 0.6665, 0.1664, 0.0553], ["Ga", 0.8337, 0.5013, 0.0556], ["Ga", 0.0005, 0.8342, 0.0548], ["Ga", 0.9993, 0.3329, 0.0552], ["N", 0.0, 0.5, 0.0688], ["N", 0.1667, 0.8333, 0.0688], ["N", 0.0, 0.0, 0.0688], ["N", 0.1667, 0.3333, 0.0688], ["N", 0.3333, 0.6667, 0.0688], ["N", 0.3333, 0.1667, 0.0688], ["N", 0.5, 0.5, 0.0688], ["N", 0.6667, 0.8333, 0.0688], ["N", 0.5, 0.0, 0.0688], ["N", 0.6667, 0.3333, 0.0688], ["N", 0.8333, 0.6667, 0.0688], ["N", 0.8333, 0.1667, 0.0688], ["Ga", 0.0, 0.5, 0.1105], ["Ga", 0.1667, 0.8333, 0.1105], ["Ga", 0.0, 0.0, 0.1105], ["Ga", 0.1667, 0.3333, 0.1105], ["Ga", 0.3333, 0.6667, 0.1105], ["Ga", 0.3333, 0.1667, 0.1105], ["Ga", 0.5, 0.5, 0.1105], ["Ga", 0.6667, 0.8333, 0.1105], ["Ga", 0.5, 0.0, 0.1105], ["Ga", 0.6667, 0.3333, 0.1105], ["Ga", 0.8333, 0.6667, 0.1105], ["Ga", 0.8333, 0.1667, 0.1105], ["N", 0.1667, 0.6667, 0.1241], ["N", 0.3333, 1.0, 0.1241], ["N", 0.1667, 0.1667, 0.1241], ["N", 0.3333, 0.5, 0.1241], ["N", 0.5, 0.8333, 0.1241], ["N", 0.5, 0.3333, 0.1241], ["N", 0.6667, 0.6667, 0.1241], ["N", 0.8333, 1.0, 0.1241], ["N", 0.6667, 0.1667, 0.1241], ["N", 0.8333, 0.5, 0.1241], ["N", 0.0, 0.8333, 0.1241], ["N", 1.0, 0.3333, 0.1241], ["Ga", 0.1667, 0.6667, 0.1657], ["Ga", 0.3333, 1.0, 0.1657], ["Ga", 0.1667, 0.1667, 0.1657], ["Ga", 0.3333, 0.5, 0.1657], ["Ga", 0.5, 0.8333, 0.1657], ["Ga", 0.5, 0.3333, 0.1657], ["Ga", 0.6667, 0.6667, 0.1657], ["Ga", 0.8333, 1.0, 0.1657], ["Ga", 0.6667, 0.1667, 0.1657], ["Ga", 0.8333, 0.5, 0.1657], ["Ga", 0.0, 0.8333, 0.1657], ["Ga", 1.0, 0.3333, 0.1657], ["N", 0.0, 0.5, 0.1793], ["N", 0.1667, 0.8333, 0.1793], ["N", 0.0, 0.0, 0.1793], ["N", 0.1667, 0.3333, 0.1793], ["N", 0.3333, 0.6667, 0.1793], ["N", 0.3333, 0.1667, 0.1793], ["N", 0.5, 0.5, 0.1793], ["N", 0.6667, 0.8333, 0.1793], ["N", 0.5, 0.0, 0.1793], ["N", 0.6667, 0.3333, 0.1793], ["N", 0.8333, 0.6667, 0.1793], ["N", 0.8333, 0.1667, 0.1793], ["Ga", 0.0, 0.5, 0.2209], ["Ga", 0.1667, 0.8333, 0.2209], ["Ga", 0.0, 0.0, 0.2209], ["Ga", 0.1667, 0.3333, 0.2209], ["Ga", 0.3333, 0.6667, 0.2209], ["Ga", 0.3333, 0.1667, 0.2209], ["Ga", 0.5, 0.5, 0.2209], ["Ga", 0.6667, 0.8333, 0.2209], ["Ga", 0.5, 0.0, 0.2209], ["Ga", 0.6667, 0.3333, 0.2209], ["Ga", 0.8333, 0.6667, 0.2209], ["Ga", 0.8333, 0.1667, 0.2209], ["N", 0.1667, 0.6667, 0.2345], ["N", 0.3333, 1.0, 0.2345], ["N", 0.1667, 0.1667, 0.2345], ["N", 0.3333, 0.5, 0.2345], ["N", 0.5, 0.8333, 0.2345], ["N", 0.5, 0.3333, 0.2345], ["N", 0.6667, 0.6667, 0.2345], ["N", 0.8333, 1.0, 0.2345], ["N", 0.6667, 0.1667, 0.2345], ["N", 0.8333, 0.5, 0.2345], ["N", 0.0, 0.8333, 0.2345], ["N", 1.0, 0.3333, 0.2345], ["H", 0.3333, 1.0, 0.2562], ["H", 0.1667, 0.1667, 0.2562], ["H", 0.3333, 0.5, 0.2562], ["H", 0.5, 0.8333, 0.2562], ["H", 0.6667, 0.6667, 0.2562], ["H", 0.6667, 0.1667, 0.2562], ["H", 0.8333, 0.5, 0.2562], ["H", 0.0, 0.8333, 0.2562], ["H", 1.0, 0.3333, 0.2562], ["O", 0.2509, 0.5152, 0.8216], ["Ta", 0.2007, 0.1343, 0.8676], ["O", 0.4896, 0.8703, 0.9084], ["O", 0.5051, 0.0987, 0.7576], ["Ta", 0.663, 0.6848, 0.9458], ["O", 0.0167, 0.0073, 0.9592], ["O", 0.9871, 0.4833, 0.9616], ["Ta", 0.9842, 0.1677, 0.7833], ["O", 0.1896, 0.1254, 0.6822], ["O", 0.852, 0.2469, 0.8533], ["O", 0.8894, 0.2599, 0.7907], ["O", 0.5752, 0.7819, 0.6689], ["Ta", 0.4357, 0.9984, 0.8446], ["O", 0.08, 0.7322, 0.8467], ["O", 0.8815, 0.0211, 0.8088], ["O", 0.7031, 0.0598, 0.6912], ["O", 0.4269, 0.316, 0.7894], ["Ta", 0.5416, 0.7237, 0.758], ["O", 0.2976, 0.5183, 0.9127], ["O", 0.3398, 0.9865, 0.6873], ["O", 0.4578, 0.6429, 0.8733], ["O", 0.5203, 0.0017, 0.961], ["Ta", 0.2982, 0.836, 0.7105], ["Ta", 0.6602, 0.3421, 0.8822], ["O", 0.2798, 0.0177, 0.8583], ["O", 0.6812, 0.3147, 0.7959], ["O", 0.6974, 0.8877, 0.7349], ["Ta", 0.5392, 0.2819, 0.766], ["O", 0.3546, 0.4132, 0.689], ["O", 0.6563, 0.3946, 0.6882], ["O", 0.1872, 0.4766, 0.6737], ["Ta", 0.1747, 0.5062, 0.9413], ["O", 0.6797, 0.765, 0.7863], ["O", 0.6563, 0.6764, 0.9076], ["O", 0.8102, 0.6786, 0.8671], ["O", 0.8477, 0.9132, 0.6848], ["Ta", 0.1374, 0.6194, 0.6635], ["O", 0.4029, 0.0267, 0.8073], ["O", 0.7972, 0.4496, 0.9103], ["O", 0.9903, 0.5093, 0.8142], ["O", 0.004, 0.5652, 0.6322], ["Ta", 0.1604, 0.0025, 0.94], ["O", 0.1533, 0.3517, 0.9624], ["O", 0.687, 0.8005, 0.8457], ["O", 0.9828, 0.3503, 0.9153], ["O", 0.1902, 0.6703, 0.9185], ["O", 0.9912, 0.2019, 0.694], ["Ta", 0.9112, 0.2043, 0.8886], ["Ta", 0.353, 0.425, 0.8101], ["O", 0.1501, 0.2801, 0.6359], ["Ta", 0.16, 0.2789, 0.6751], ["O", 0.5252, 0.525, 0.8304], ["Ta", 0.8309, 0.0258, 0.7122], ["Ta", 0.3179, 0.6803, 0.8913], ["O", 0.3104, 0.1442, 0.9608], ["O", 0.5522, 0.4242, 0.882], ["O", 0.8028, 0.1758, 0.9594], ["O", 0.6654, 0.4439, 0.7449], ["Ta", 0.4085, 0.5928, 0.666], ["O", 0.6874, 0.3541, 0.9639], ["Ta", 0.2226, 0.01, 0.6564], ["Ta", 0.7454, 0.7345, 0.6634], ["O", 0.3562, 0.1445, 0.6342], ["Ta", 0.5478, 0.4402, 0.7137], ["O", 0.2926, 0.2845, 0.8429], ["Ta", 0.8267, 0.3449, 0.8205], ["Ta", 0.6867, 0.8978, 0.8148], ["O", 0.2455, 0.8811, 0.7464], ["Ta", 0.675, 0.982, 0.6537], ["O", 0.7401, 0.8586, 0.6314], ["O", 0.4128, 0.5634, 0.7791], ["O", 0.2985, 0.6414, 0.6355], ["O", 0.6837, 0.1889, 0.9132], ["O", 0.5483, 0.6, 0.7312], ["O", 0.0601, 0.8608, 0.9069], ["O", 0.1682, 0.2744, 0.7916], ["O", 0.6132, 0.0022, 0.8336], ["O", 0.1645, 0.563, 0.8676], ["O", 0.1941, 0.8257, 0.6403], ["Ta", 0.386, 0.9092, 0.7737], ["O", 0.4214, 0.2746, 0.7314], ["O", 0.5896, 0.583, 0.6801], ["O", 0.3483, 0.8049, 0.8546], ["O", 0.2593, 0.7579, 0.7983], ["O", 0.3389, 0.7198, 0.6858], ["O", 0.512, 0.5334, 0.9619], ["O", 0.6626, 0.853, 0.9581], ["O", 0.7982, 0.0349, 0.9071], ["Ta", 0.9977, 0.8053, 0.8699], ["O", 0.0628, 0.9744, 0.6347], ["O", 0.7605, 0.4233, 0.8496], ["O", 0.7191, 0.3509, 0.6343], ["O", 0.9525, 0.108, 0.746], ["O", 0.8211, 0.1299, 0.6348], ["O", 0.1672, 0.8609, 0.9606], ["O", 0.5466, 0.1613, 0.8665], ["O", 0.8171, 0.6863, 0.9614], ["O", 0.2411, 0.1373, 0.9062], ["O", 0.4146, 0.7964, 0.7409], ["Ta", 0.8079, 0.4879, 0.6624], ["O", 0.7735, 0.6224, 0.6332], ["O", 0.1204, 0.7244, 0.6954], ["Ta", 0.605, 0.6165, 0.8657], ["Ta", 0.8184, 0.3471, 0.9413], ["O", 0.4656, 0.5402, 0.6332], ["O", 0.9535, 0.4766, 0.6799], ["O", 0.0262, 0.9733, 0.8543], ["O", 0.54, 0.8772, 0.7859], ["Ta", 0.1736, 0.6343, 0.83], ["O", 0.5292, 0.9798, 0.6353], ["Ta", 0.6294, 0.001, 0.9312], ["O", 0.8565, 0.6719, 0.6812], ["O", 0.0646, 0.2003, 0.8779], ["O", 0.3043, 0.6422, 0.965]]}, "definitions": "The barrier for holes is the channel's valence edge less the insulator's, and that for electrons is the insulator's conduction edge less the channel's. By our own rule, the glass's valence edge passes over one filled level for every 20 anions, which in oxides usually puts it 0.2 to 0.7 eV under the highest, and with nitrogen can put it further. Its conduction edge passes over up to as many empty levels that are spread over fewer than ten atoms.", "notes_on_the_results": {"known_limit": "Against 12 measured cases on GaN and SiC, ten of this method's conduction edges were within about 0.8 eV, as often high as low. MgO's was about 3 eV too low, and that of an oxide of Al and Ti 1.5 eV too high. So a change in the barrier for electrons between insulators was no better than predicting none. "}, "run_times": ["r²SCAN and HSE06 on the channel's crystal (4 atoms): 11 s on 16 vCPUs (Intel Xeon).", "melt, quench and vibrations of the glass with PET-MAD, 6 runs (98 atoms): 900 to 1,981 s each on 4 vCPUs (AMD EPYC, Intel Xeon).", "r²SCAN relaxation of the glass in the DFT code, 6 runs (98 atoms): 135 to 507 s each on 16 vCPUs (AMD EPYC, Intel Xeon).", "levels of the glass in the DFT code, once with HSE06 and twice with dielectric-dependent PBE0, 6 runs (98 atoms): 205 to 414 s each on 16 vCPUs (AMD EPYC).", "melt and quench of the insulator on the channel with PET-MAD, 10 runs (282 atoms): 647 to 1,406 s each on 16 vCPUs (AMD EPYC, Intel Xeon).", "r²SCAN relaxation of the stack in the DFT code, 10 runs (372 atoms): 353 to 814 s each on 16 vCPUs (AMD EPYC, Intel Xeon)."]}